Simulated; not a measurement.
{"material": "amorphous Hf₃₈Zr₂₉La₂₁Mg₁₂ oxide", "nominal_atomic_percent": {"Hf": 13.69, "La": 7.57, "Mg": 4.32, "O": 63.96, "Zr": 10.45}, "how_its_cells_were_made": "The learned potential PET-MAD-S 1.6 cooled 6 melts of about 101 atoms (starting temperature 4200 to 4500 K) at 93 to 290 K/ps, with its pressure corrected to DFT's, to 45% of their starting temperature, and then to 300 K in a few ps. VASP, in r²SCAN+rVV10 without spin, then relaxed each glass's atoms and volume at 0 K. Springs kept the hot anions from pairing. So fast a quench leaves more disorder than a real glass has, and the composition may really crystallise or unmix.", "cell": "Number 6 of 6. One cell's values scatter about the glass's.", "atoms_in_the_cell": {"Hf": 14, "La": 8, "Mg": 4, "O": 66, "Zr": 11}, "structure": {"method": "A learned potential's quench, last relaxed in r²SCAN+rVV10 by our DFT code.", "cubic_cell_side_angstrom": 11.023, "positions_angstrom": {"Hf": [[9.8, 8.5, 3.25], [10.57, 4.86, 6.14], [4.68, 7.42, 6.54], [4.03, 2.13, 1.72], [6.42, 4.18, 10.08], [1.35, 10.28, 2.67], [1.88, 10.22, 10.28], [4.3, 10.05, 1.09], [2.41, 1.67, 4.85], [6.68, 8.86, 3.1], [4.24, 9.91, 4.53], [1.54, 6.72, 8.66], [9.98, 0.61, 10.52], [7.7, 6.36, 1.51]], "La": [[9.96, 4.47, 10.01], [7.36, 5.28, 4.79], [8.04, 2.25, 7.48], [5.01, 7.44, 9.88], [7.24, 9.63, 6.59], [2.68, 4.85, 4.63], [1.25, 2.25, 8.05], [10.16, 1.41, 4.47]], "Mg": [[2.64, 10.31, 7.02], [4.34, 7.01, 3.21], [0.78, 2.15, 1.3], [8.32, 6.66, 8.04]], "O": [[4.3, 9.47, 6.53], [3.14, 0.72, 0.17], [10.43, 10.41, 3.13], [3.78, 9.35, 10.28], [10.25, 3.52, 7.62], [0.93, 8.16, 3.23], [6.29, 3.3, 5.88], [1.19, 6.11, 6.66], [4.51, 8.82, 2.73], [2.21, 9.91, 4.57], [0.61, 0.09, 0.72], [8.7, 6.56, 10.77], [5.79, 8.29, 4.95], [0.18, 10.77, 9.04], [7.95, 3.4, 0.04], [6.12, 9.16, 0.66], [3.54, 0.24, 2.64], [4.72, 5.03, 9.06], [8.95, 9.73, 10.54], [1.38, 8.77, 7.17], [6.01, 10.71, 3.69], [6.27, 6.72, 2.95], [5.92, 2.6, 8.64], [9.11, 8.67, 8.02], [2.84, 0.24, 8.71], [8.08, 4.55, 2.4], [6.79, 0.74, 6.23], [1.04, 8.31, 9.96], [2.31, 9.18, 1.21], [6.16, 5.83, 0.25], [8.43, 0.8, 0.94], [8.18, 9.11, 4.37], [7.75, 4.78, 8.69], [6.35, 7.52, 7.75], [9.46, 0.26, 6.52], [3.43, 7.23, 8.08], [10.99, 2.34, 10.37], [3.35, 2.82, 8.92], [2.84, 6.1, 2.47], [3.21, 3.07, 6.33], [10.48, 6.52, 8.89], [0.93, 3.19, 5.26], [1.32, 0.66, 6.31], [7.98, 1.78, 3.87], [5.9, 2.49, 2.57], [3.48, 2.92, 3.55], [1.48, 4.69, 9.14], [4.19, 0.8, 5.27], [4.8, 3.15, 0.03], [3.28, 7.31, 4.93], [8.42, 0.98, 9.32], [8.92, 5.99, 6.31], [0.46, 5.73, 4.32], [9.15, 6.49, 3.25], [5.53, 0.7, 0.51], [2.74, 6.38, 10.66], [4.84, 5.43, 6.03], [5.95, 10.81, 9.05], [10.49, 8.67, 5.38], [10.67, 8.09, 1.19], [1.22, 1.28, 3.21], [2.41, 3.24, 0.98], [10.1, 2.82, 2.22], [8.19, 8.34, 1.89], [0.19, 5.43, 1.22], [9.41, 3.94, 4.75]], "Zr": [[10.24, 4.79, 2.92], [1.52, 7.07, 1.33], [4.5, 1.17, 9.6], [7.14, 10.71, 10.65], [4.75, 3.79, 7.32], [1.26, 7.8, 5.27], [6.06, 1.61, 4.58], [10.54, 9.78, 7.2], [9.97, 8.06, 10.34], [3.08, 4.31, 10.4], [7.9, 2.49, 1.93]]}}, "density": {"method": "The volume that VASP's r²SCAN+rVV10 gave after the learned potential's quench.", "known_error": "It was 4% from the measured density (root mean square) in 45 oxide glasses and dense films.", "g_per_cm3": 7.15}, "thermal_conductivity": {"method": "Calculated by the harmonic theory of Allen and Feldman, in r²SCAN+rVV10 without spin, by our plane-wave PAW DFT code. That relaxed the cell's atoms again at its volume, to 0.003 eV/Å, and found its force constants by perturbation theory, at 500 eV and Γ. They were interpolated to 4×4×4 wavevectors, with the long-ranged forces of the Born charges. A mode's diffusivity sums its couplings to the others by the heat flux, and we gave that sum's delta function a Gaussian's standard deviation of 1 meV, which is four spacings of the lower half of the modes. The modes have Bose–Einstein statistics, and the structure is frozen at every temperature. Anharmonicity, the long free paths of sound waves, any electrons' heat and a film's interfaces are left out.", "known_error": "It usually reads low, and it failed its check on films. For about 55 bulk oxide glasses at room temperature, it gave a median 0.8 of the measured value, and 0.65 to 1.1 for eight in ten. About a quarter of those were measured as diffusivities, which we multiplied by our own heat capacities. For 19 oxide and nitride films the median was 0.8 too, but that range was 0.5 to 1.6, and it predicted the changes between one laboratory's films no better than assuming none. In–Zn and In–Ga–Zn oxides read 0.45 to 0.75, and no oxide of Hf or Zr could be checked. Other temperatures are nearly unchecked, and the cold values can be much lower still, as Si₃N₄'s was at 100 K.", "at_300_k_w_per_m_k": 0.831, "along_x_y_and_z_at_300_k_w_per_m_k": [0.926, 0.788, 0.778], "by_temperature_w_per_m_k": {"100 K": 0.405, "150 K": 0.569, "200 K": 0.689, "250 K": 0.772, "300 K": 0.831, "400 K": 0.901, "500 K": 0.94, "600 K": 0.962}}, "dielectric_response": {"method": "Perturbation theory in r²SCAN+rVV10 by our DFT code, on a shifted 2×2×2 mesh, with the ions' part from the harmonic modes at Γ. One soft mode can dominate that part in a cell.", "known_error": "These weren't themselves checked against measurements. In 356 oxide cells both constants were a median 2% above those of a method in VASP, whose static constant erred by about 25% against measured oxides. That one was 1.6 to 1.8 times too high for five of nine films with much La or Zr, and only 0.4 to 0.6 of the four highest measured constants, those of Nb₂O₅, SrTa₂O₆, LaLuO₃ and a bismuth borate.", "electronic_dielectric_constant": 4.36, "static_dielectric_constant": 21.8, "mean_born_charges_e": {"Hf": 4.89, "La": 4.21, "Mg": 2.23, "O": -2.51, "Zr": 4.98}}, "notes_on_the_results": {"remarks": ["1 of the 6 melts showed Bragg peaks at first, and ended amorphous only when cooled again, faster."]}, "run_times": ["r²SCAN+rVV10 relaxation, perturbation theory with a field and Allen–Feldman sums in our DFT code (103 atoms): 888 s on 16 vCPUs (AMD EPYC)."]}